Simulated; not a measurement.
{"formula": "VMnRuGa", "space_group": "F-43m", "property": "optical response and colour of a metal", "method": {"name": "r²SCAN", "program": "dft", "known_error": "In our tests on 21 metals, its reflectance near 633 nm missed the measured one by 4 percentage points in the median, but by 19 to 28 in copper, TiN and AuAl₂, and in an earlier test by 38 in VN."}, "notes": ["The spectrum is that of independent particles, without local fields or spin–orbit coupling. The free electrons' damping isn't calculated, but taken as 0.1 eV. The transitions between bands are smeared by 0.1 eV, and their lifetimes, which would smooth peaks and dips, are left out.", "A reflectance is a flat surface's at normal incidence, and the colour is that of its mirror reflection in daylight. They and ε are means over polarisations. The film is free-standing and has that mean ε, and the sunlight is AM1.5G. The sphere is far smaller than the wavelength, and a value for a range is a mean over photon energy. The dip is the lowest clear local minimum from 390 to 750 nm, and its place is only rough.", "These are the figures of the magnetic order that is given, and can change much with that order. The plasma energy and colour can be far off if the moments are false. Its magnetic order, with its orbitals, has less symmetry than the structure, and so adds to any difference between polarisations. Domains, or warmth, would average that part out.", "The lowest plasmon is taken as the first energy at which ε₁ rises through zero with an ε₂ under 2, or under 5 if that zero is sharp. The strongest peak of energy loss can lie far higher.", "The remaining notes are on the crystal's structure and ground state.", "r²SCAN can give a metal moments that are too large, or that the real one lacks, and can choose the wrong order."], "caution": "The crystal's structure or ground state is in some doubt; see the notes after the results.", "structure": {"cell": {"a": 5.97}, "sites": [["V", "4a", 0, 0, 0], ["Mn", "4c", 0.25, 0.25, 0.25], ["Ru", "4d", 0.75, 0.75, 0.75], ["Ga", "4b", 0.5, 0.5, 0.5]], "relaxed_in": "r²SCAN", "starting_structure": "a calculated one from the Open Quantum Materials Database"}, "values": {"unscreened_plasma_energy_of_free_electrons_eV": 1.93, "polarisation_of_plasmon_and_onset": "in the direction in which the crystal conducts best", "lowest_plasmon_eV": 7.35, "interband_onset_eV": null, "reflectance_percent": {"450 nm": 54, "550 nm": 55, "633 nm": 59, "650 nm": 60}, "permittivity_at_633_nm": {"ε1": 5.6, "ε2": 34}, "dip_in_reflectance": {"wavelength_nm": 390, "reflectance_percent": 52}, "interband_ε2": {"0.5 eV": 81, "0.75 eV": 60, "1 eV": 37, "1.25 eV": 23, "1.5 eV": 25, "2 eV": 32, "3 eV": 21, "5 eV": 11}, "colour_CIELAB": {"L*": 80, "a*": 2, "b*": 2, "C*": 3}, "sunlight_absorbed_by_an_opaque_piece_percent": 42, "daylight_through_a_10_nm_film_percent": 16, "width_of_hyperbolic_range_eV": null, "absorption_of_a_small_sphere_in_water_um2_per_um3": {"400 to 700 nm": 9.9, "700 to 1350 nm": 3.7}, "mean_interband_ε2_from_800_to_2500_nm": 42}, "ground_state": {"method": "r²SCAN", "program": "dft", "energy_above_hull_meV_per_atom": 90, "magnetic_order": "antiferromagnetic"}, "notes_on_the_results": {"notes": ["The free electrons' plasma energy is 1.93 eV (2.5 at 55° from c, 1.6 at 39° from b and 1.6 at 37° from c). The plasmon is given for light polarised in the direction in which the crystal conducts best. That polarisation's ε₁ first rises through zero at 0.21 eV, but with an ε₂ of 139 that is too damped to count as a plasmon. The lowest zero that is sharp, or has little loss, is the plasmon at 7.35 eV.", "Up to 8 eV, the mean ε₂ of the transitions between bands has local peaks of 83 at 0.5 eV, 37 at 1.9 eV and 5.8 at 7.6 eV. For light polarised in the direction in which the crystal conducts best, the ε₂ of the transitions between bands is already over 1 at 0.3 eV, the lowest energy that is looked at, so no onset is given. A clear window, in which it stays under 1 just above the plasmon, is looked for only where the plasmon lies under 5 eV.", "At 633 nm, depending on the polarisation, the reflectance runs from 55 to 62%, a contrast of 7 points.", "The absorption of a small sphere of it in water has no strong, clear peak between 0.5 and 5 eV, but rises to 50 μm² per μm³ by 5 eV. The sphere's plasmon needs ε₁ near −3.5 and a small ε₂.", "From 0.75 eV to 1.41 eV, ε₁ is negative for one polarisation and positive for another, and that is the widest of several such stretches. But to count as hyperbolic it has to be larger in size than ε₂ in both, and no such range is 0.05 eV wide. Within that stretch it comes nearest at 1.20 eV, where ε is −12 + 32i at 55° from a and 16 + 21i at 35° from a.", "The order of its spins splits polarisations that the structure makes alike, so its contrast between polarisations and any hyperbolic range may owe something to that order, and aren't given as values.", "The remaining notes are on the crystal's structure and ground state.", "In its magnetic order, a distortion strains the crystal by up to 1.2% and shifts atoms by up to 0.04 Å, which is averaged out in the structure that is given."]}, "run_times": {"this_property": ["r²SCAN single point with independent-particle optics (8 atoms, 2,048 k-points, 122 bands, k·p interpolation between the k-points, spin-polarised): 2.2 min on 16 vCPUs (AMD EPYC)."]}}